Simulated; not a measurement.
{"material": "MgIn on Si(110)", "family": "metallic compounds on silicon and germanium", "design": {"semiconductor": "Si", "face": "(110)", "contact": "MgIn"}, "name": "MgIn on Si(110)", "semiconductor": "Si", "semiconductor_face": "(110)", "contact": "MgIn", "contact_structure": "relaxed from COD 1538230", "contact_space_group": "P4/mmm", "spin": "none, so any magnetic order is left out", "terminating_element": null, "segregated_element": null, "method": "Periodic cells of alternating semiconductor and contact, each with two interfaces and its own orientation of the contact, which takes the strain. The learned potential PET-MAD chose each cell's endings and arrangement. Our DFT code then relaxed all but the semiconductor's middle in r²SCAN (PAW, 480 eV). A barrier joins r²SCAN's Fermi level to the bulk's HSE06 band edges through the electrostatic potential in that middle, with spin–orbit coupling in the valence edge. It and the interface energy are means of the cell's two interfaces. The interface energy is against the bulk semiconductor and the strained contact, whose strain energy is the learned potential's, at the chemical potentials given, which are in the middle of any range that is left free, and against the pure element for any added atoms. That with no reservoir has each cell at the potentials that favour it least, of those that the two crystals allow. A relaxation has settled once its forces are under 0.12 eV/Å and the next step promises under 0.03 eV, or once they are under 0.35 eV/Å and two steps have gained under 0.03 eV.", "check_against_measurements": {"summary": "This method failed its comparison with measurements on such contacts. Against published barriers of 12 compound contacts on Si and Ge, half of them sputtered nitrides and most with one reading, it was 0.30 eV off (root mean square). The difference between two contacts was 0.36 eV off, which is worse than the 0.26 eV of predicting none, and had the right sign in only 7 of 18 pairs that differ by 0.2 eV or more. Three of the nitrides, including the worst miss, had an amorphous layer at the interface, which the calculation lacks, but it fails without them too. SiGe and interface energies are unchecked. So these values are this method's, and aren't known to be a real contact's.", "properties": {}}, "notes": ["every interface is clean and at 0 K; the search lets the outer 3 to 4 Å of each crystal mix, which for a reactive metal can take up most or all of the contact, as that may be only 11 Å thick", "the search is short and can miss the lowest arrangement, and the barriers have no image lowering or band bending", "the k-mesh is shifted to leave out the zone's centre, so states at a band's very edge aren't sampled; a negative barrier means that the Fermi level lies in the band, and its size is rough", "VASP supplied the band edges' small steps from the k-mesh to the true extrema, and the spin–orbit shift"], "electron_barrier_eV": 0.54, "hole_barrier_eV": 0.58, "hse06_band_gap_eV": 1.12, "interface_energy_J_per_m2": 0.72, "interface_energy_with_no_reservoir_J_per_m2": 0.79, "values_are": "means over the cells", "cells_without_a_result": 0, "barrier_standard_error_eV": 0.07, "barrier_standard_error_is": "from the 0.14 eV by which such a contact's cells usually scatter", "chemical_potentials_against_the_elements_eV": {"Si": 0.0, "Mg": -0.14, "In": -0.14}, "cells": [{"contact_face": "(001)", "contact_strains_percent": [3.6, -2.3], "area_angstrom2": 62.8, "formula": "In18Mg24Si78", "electron_barrier_eV": 0.5, "hole_barrier_eV": 0.62, "interface_energy_J_per_m2": 0.62, "k_mesh": [4, 4, 1], "largest_force_eV_per_angstrom": 0.036, "relaxation_settled": true, "thickest_mixed_layer_angstrom": 0.0, "contact_atoms": 42, "contact_atoms_over_3.6_angstrom_from_the_semiconductors": 30, "structure_from_the_learned_potential": {"lattice_angstrom": [[3.846, 5.44, 0.0], [-7.693, 5.44, 0.0], [-1.319, -1.889, 40.415]], "species": ["In", "In", "In", "In", "In", "In", "Mg", "Mg", "Mg", "Mg", "Mg", "Mg", "Si", "Si", "Si", "Si", "Si", "Si", "Si", "Si", "Si", "Si", "Si", "Si", "Si", "Si", "Si", "Si", "Si", "Si", "Si", "Si", "Si", "Si", "Si", "Si", "Si", "Si", "Si", "Si", "Si", "Si", "Si", "Si", "Si", "Si", "Si", "Si", "Si", "Si", "Si", "Si", "Si", "Si", "Si", "Si", "Si", "Si", "Si", "Si", "Si", "Si", "Si", "Si", "Si", "Si", "Si", "Si", "Si", "Si", "Si", "Si", "Si", "Si", "Si", "Si", "Si", "Si", "Si", "Si", "Si", "Si", "Si", "Si", "Si", "Si", "Si", "Si", "Si", "Si", "Mg", "Mg", "Mg", "Mg", "Mg", "Mg", "In", "In", "In", "In", "In", "In", "Mg", "Mg", "Mg", "Mg", "Mg", "Mg", "In", "In", "In", "In", "In", "In", "Mg", "Mg", "Mg", "Mg", "Mg", "Mg"], "cartesian_positions_angstrom": [[-2.151, 2.601, -16.02], [-4.82, 4.323, -15.993], [2.151, 3.43, -15.87], [0.288, 0.675, -15.884], [-2.994, 6.793, -15.866], [-0.251, 5.384, -15.738], [-3.184, 9.077, -14.07], [-0.019, 2.764, -13.819], [-0.041, 8.025, -13.746], [-5.048, 6.166, -13.494], [1.948, 5.522, -13.276], [-1.854, 5.639, -13.105], [-1.922, 2.643, -11.654], [-1.878, 8.162, -11.655], [-5.767, 8.051, -11.628], [-3.805, 4.234, -11.589], [-3.901, 9.532, -11.581], [0.021, 4.124, -11.538], [1.934, 6.808, -9.65], [-1.896, 6.846, -9.659], [-5.778, 6.797, -9.634], [-3.844, 10.87, -9.637], [-3.821, 5.478, -9.599], [0.007, 5.45, -9.597], [-1.916, 2.717, -7.705], [-5.771, 8.15, -7.698], [-1.909, 8.179, -7.709], [-3.849, 9.515, -7.704], [-3.826, 4.092, -7.69], [0.006, 4.078, -7.683], [-1.916, 6.81, -5.781], [-5.768, 6.796, -5.77], [-1.92, 1.36, -5.775], [-3.838, 5.447, -5.767], [-0.0, -0.003, -5.776], [0.001, 5.443, -5.766], [-3.846, 4.08, -3.846], [-3.846, 9.519, -3.846], [0.0, 4.08, -3.846], [-1.923, 8.159, -3.846], [1.923, 2.72, -3.846], [-1.923, 2.72, -3.846], [-1.923, 6.8, -1.923], [-5.77, 6.8, -1.923], [-1.923, 1.36, -1.923], [-3.846, 5.44, -1.923], [0.0, 0.0, -1.923], [0.0, 5.44, -1.923], [-3.846, 4.08, 0.0], [-3.846, 9.519, 0.0], [0.0, 4.08, 0.0], [-1.923, 8.159, 0.0], [1.923, 2.72, 0.0], [-1.923, 2.72, 0.0], [-1.923, 6.8, 1.923], [-5.77, 6.8, 1.923], [-1.923, 1.36, 1.923], [-3.846, 5.44, 1.923], [0.0, 0.0, 1.923], [0.0, 5.44, 1.923], [-3.846, 4.08, 3.846], [-3.846, 9.519, 3.846], [0.0, 4.08, 3.846], [-1.923, 8.159, 3.846], [1.923, 2.72, 3.846], [-1.923, 2.72, 3.846], [-1.927, 6.796, 5.775], [-5.77, 6.803, 5.778], [-1.929, 1.352, 5.769], [-3.852, 5.439, 5.768], [0.0, 0.002, 5.77], [-0.008, 5.432, 5.778], [-3.854, 4.067, 7.681], [-3.842, 9.518, 7.689], [-0.016, 4.065, 7.704], [-5.771, 8.166, 7.708], [-1.938, 2.699, 7.7], [-1.93, 8.147, 7.708], [-7.688, 5.462, 9.598], [-3.858, 5.43, 9.601], [1.894, 6.778, 9.632], [-0.018, 5.411, 9.641], [-5.762, 6.825, 9.654], [-1.933, 6.789, 9.649], [-3.85, 4.104, 11.543], [-0.081, 4.072, 11.584], [-3.834, 9.648, 11.581], [-1.945, 2.587, 11.628], [-5.751, 8.139, 11.648], [-1.946, 8.063, 11.649], [-5.739, 5.616, 13.094], [-1.928, 5.479, 13.279], [2.593, 6.122, 13.486], [-3.899, 7.987, 13.721], [-0.061, 8.159, 13.813], [0.637, 3.557, 14.06], [-4.132, 5.31, 15.725], [0.824, 1.275, 15.859], [0.27, 6.045, 15.866], [-1.724, 3.354, 15.86], [2.846, 4.243, 15.978], [-2.187, 7.934, 16.021], [-1.981, 5.61, 18.03], [0.559, 3.737, 17.937], [-4.566, 7.404, 17.998], [-3.866, 2.935, 18.049], [-1.359, 1.068, 18.058], [-6.444, 4.702, 18.102], [-2.328, 7.841, 20.22], [0.251, 6.032, 20.172], [2.808, 4.219, 20.216], [-4.211, 5.181, 20.21], [-1.631, 3.36, 20.199], [0.924, 1.557, 20.197], [-2.001, 5.587, 22.413], [0.584, 3.81, 22.379], [-4.58, 7.363, 22.464], [-3.877, 2.895, 22.299], [-1.307, 1.118, 22.356], [-6.494, 4.703, 22.348]]}, "structure_relaxed_in_r2scan": {"lattice_angstrom": [[3.846, 5.44, 0.0], [-7.693, 5.44, 0.0], [-1.29, -1.938, 40.458]], "species": ["In", "In", "In", "In", "In", "In", "Mg", "Mg", "Mg", "Mg", "Mg", "Mg", "Si", "Si", "Si", "Si", "Si", "Si", "Si", "Si", "Si", "Si", "Si", "Si", "Si", "Si", "Si", "Si", "Si", "Si", "Si", "Si", "Si", "Si", "Si", "Si", "Si", "Si", "Si", "Si", "Si", "Si", "Si", "Si", "Si", "Si", "Si", "Si", "Si", "Si", "Si", "Si", "Si", "Si", "Si", "Si", "Si", "Si", "Si", "Si", "Si", "Si", "Si", "Si", "Si", "Si", "Si", "Si", "Si", "Si", "Si", "Si", "Si", "Si", "Si", "Si", "Si", "Si", "Si", "Si", "Si", "Si", "Si", "Si", "Si", "Si", "Si", "Si", "Si", "Si", "Mg", "Mg", "Mg", "Mg", "Mg", "Mg", "In", "In", "In", "In", "In", "In", "Mg", "Mg", "Mg", "Mg", "Mg", "Mg", "In", "In", "In", "In", "In", "In", "Mg", "Mg", "Mg", "Mg", "Mg", "Mg"], "cartesian_positions_angstrom": [[-2.18, 2.579, -16.026], [-4.837, 4.348, -15.991], [2.151, 3.444, -15.905], [0.288, 0.706, -15.901], [-2.981, 6.872, -15.882], [-0.3, 5.347, -15.795], [-3.217, 9.135, -14.073], [0.008, 2.797, -13.846], [-0.091, 8.038, -13.755], [-5.039, 6.201, -13.519], [1.962, 5.547, -13.286], [-1.868, 5.641, -13.102], [-1.923, 2.63, -11.637], [-1.873, 8.166, -11.634], [-5.766, 8.032, -11.613], [-3.79, 4.219, -11.579], [-3.905, 9.512, -11.572], [0.024, 4.088, -11.53], [1.934, 6.796, -9.631], [-1.886, 6.848, -9.637], [-5.779, 6.782, -9.621], [-3.842, 10.852, -9.628], [-3.808, 5.479, -9.59], [0.012, 5.438, -9.59], [-1.917, 2.712, -7.699], [-5.769, 8.142, -7.697], [-1.904, 8.18, -7.697], [-3.851, 9.51, -7.698], [-3.823, 4.095, -7.687], [0.006, 4.072, -7.679], [-1.914, 6.809, -5.776], [-5.769, 6.797, -5.768], [-1.918, 1.359, -5.772], [-3.838, 5.446, -5.764], [0.001, -0.008, -5.774], [0.002, 5.44, -5.766], [-3.846, 4.08, -3.846], [-3.846, 9.519, -3.846], [0.0, 4.08, -3.846], [-1.923, 8.159, -3.846], [1.923, 2.72, -3.846], [-1.923, 2.72, -3.846], [-1.923, 6.8, -1.923], [-5.77, 6.8, -1.923], [-1.923, 1.36, -1.923], [-3.846, 5.44, -1.923], [0.0, 0.0, -1.923], [0.0, 5.44, -1.923], [-3.846, 4.08, 0.0], [-3.846, 9.519, 0.0], [0.0, 4.08, 0.0], [-1.923, 8.159, 0.0], [1.923, 2.72, 0.0], [-1.923, 2.72, 0.0], [-1.923, 6.8, 1.923], [-5.77, 6.8, 1.923], [-1.923, 1.36, 1.923], [-3.846, 5.44, 1.923], [0.0, 0.0, 1.923], [0.0, 5.44, 1.923], [-3.846, 4.08, 3.846], [-3.846, 9.519, 3.846], [0.0, 4.08, 3.846], [-1.923, 8.159, 3.846], [1.923, 2.72, 3.846], [-1.923, 2.72, 3.846], [-1.921, 6.795, 5.77], [-5.765, 6.806, 5.774], [-1.927, 1.353, 5.767], [-3.848, 5.438, 5.764], [0.004, 0.004, 5.762], [-0.003, 5.427, 5.775], [-3.846, 4.068, 7.675], [-3.83, 9.526, 7.679], [-0.013, 4.062, 7.698], [-5.758, 8.173, 7.695], [-1.932, 2.694, 7.696], [-1.922, 8.147, 7.696], [-7.664, 5.468, 9.58], [-3.838, 5.431, 9.586], [1.904, 6.768, 9.616], [-0.006, 5.4, 9.629], [-5.741, 6.834, 9.632], [-1.917, 6.791, 9.628], [-3.818, 4.09, 11.532], [-0.073, 4.053, 11.568], [-3.803, 9.648, 11.565], [-1.931, 2.569, 11.612], [-5.73, 8.156, 11.624], [-1.922, 8.071, 11.631], [-5.751, 5.622, 13.096], [-1.914, 5.491, 13.296], [2.62, 6.142, 13.507], [-3.935, 8.006, 13.721], [-0.03, 8.176, 13.833], [0.615, 3.607, 14.061], [-4.196, 5.237, 15.778], [0.84, 1.346, 15.867], [0.266, 6.061, 15.894], [-1.723, 3.363, 15.891], [2.835, 4.264, 15.962], [-2.217, 7.91, 16.01], [-2.006, 5.627, 18.068], [0.557, 3.757, 17.984], [-4.585, 7.415, 18.032], [-3.888, 2.939, 18.105], [-1.369, 1.072, 18.08], [-6.476, 4.726, 18.123], [-2.347, 7.873, 20.229], [0.25, 6.066, 20.205], [2.804, 4.246, 20.22], [-4.251, 5.205, 20.23], [-1.645, 3.381, 20.199], [0.879, 1.552, 20.218], [-2.014, 5.569, 22.4], [0.586, 3.8, 22.371], [-4.581, 7.379, 22.446], [-3.9, 2.899, 22.301], [-1.312, 1.105, 22.346], [-6.505, 4.692, 22.353]]}}, {"contact_face": "(001)", "contact_strains_percent": [6.0, -4.5], "area_angstrom2": 83.7, "formula": "In24Mg32Si104", "electron_barrier_eV": 0.5, "hole_barrier_eV": 0.62, "interface_energy_J_per_m2": 0.64, "k_mesh": [4, 2, 1], "largest_force_eV_per_angstrom": 0.031, "relaxation_settled": true, "thickest_mixed_layer_angstrom": 0.0, "contact_atoms": 56, "contact_atoms_over_3.6_angstrom_from_the_semiconductors": 40, "structure_from_the_learned_potential": {"lattice_angstrom": [[3.846, 5.44, 0.0], [-11.539, 5.44, 0.0], [-2.966, 1.231, 40.445]], "species": ["In", "In", "In", "In", "In", "In", "In", "In", "Mg", "Mg", "Mg", "Mg", "Mg", "Mg", "Mg", "Mg", "Si", "Si", "Si", "Si", "Si", "Si", "Si", "Si", "Si", "Si", "Si", "Si", "Si", "Si", "Si", "Si", "Si", "Si", "Si", "Si", "Si", "Si", "Si", "Si", "Si", "Si", "Si", "Si", "Si", "Si", "Si", "Si", "Si", "Si", "Si", "Si", "Si", "Si", "Si", "Si", "Si", "Si", "Si", "Si", "Si", "Si", "Si", "Si", "Si", "Si", "Si", "Si", "Si", "Si", "Si", "Si", "Si", "Si", "Si", "Si", "Si", "Si", "Si", "Si", "Si", "Si", "Si", "Si", "Si", "Si", "Si", "Si", "Si", "Si", "Si", "Si", "Si", "Si", "Si", "Si", "Si", "Si", "Si", "Si", "Si", "Si", "Si", "Si", "Si", "Si", "Si", "Si", "Si", "Si", "Si", "Si", "Si", "Si", "Si", "Si", "Si", "Si", "Si", "Si", "Mg", "Mg", "Mg", "Mg", "Mg", "Mg", "Mg", "Mg", "In", "In", "In", "In", "In", "In", "In", "In", "Mg", "Mg", "Mg", "Mg", "Mg", "Mg", "Mg", "Mg", "In", "In", "In", "In", "In", "In", "In", "In", "Mg", "Mg", "Mg", "Mg", "Mg", "Mg", "Mg", "Mg"], "cartesian_positions_angstrom": [[1.462, 2.284, -16.086], [-1.048, 4.289, -15.998], [-5.818, 8.572, -15.915], [-5.488, 3.62, -15.911], [-3.536, 6.208, -15.864], [0.771, 6.762, -15.855], [-7.72, 5.724, -15.781], [3.366, 5.184, -15.774], [-3.217, 3.606, -14.053], [-7.914, 8.117, -13.875], [-3.713, 8.286, -13.836], [-0.05, 2.655, -13.722], [-1.23, 6.121, -13.463], [-9.698, 5.47, -13.321], [-5.714, 5.624, -13.26], [1.986, 5.682, -13.082], [-5.756, 8.046, -11.69], [-9.621, 8.098, -11.651], [-1.88, 2.736, -11.635], [-1.919, 8.064, -11.622], [-7.66, 9.562, -11.572], [-3.902, 4.106, -11.571], [-7.692, 4.133, -11.563], [0.042, 4.246, -11.562], [-5.761, 6.811, -9.657], [-9.608, 6.813, -9.653], [-1.887, 1.402, -9.653], [-1.935, 6.804, -9.632], [-3.846, 5.436, -9.627], [-7.688, 5.447, -9.614], [-7.677, 10.878, -9.613], [0.024, 5.492, -9.582], [-5.765, 8.156, -7.71], [-9.609, 8.163, -7.708], [-5.772, 2.716, -7.698], [-1.905, 2.739, -7.705], [-3.846, 4.076, -7.7], [-7.69, 4.08, -7.691], [0.019, 4.096, -7.683], [-7.684, 9.519, -7.689], [-5.768, 6.801, -5.777], [-1.922, 6.799, -5.771], [-9.613, 6.803, -5.777], [-1.912, 1.369, -5.779], [-7.693, 5.442, -5.77], [-3.847, 5.438, -5.774], [-11.535, 5.442, -5.769], [0.009, 5.451, -5.762], [-7.693, 4.08, -3.846], [-3.846, 4.08, -3.846], [-7.693, 9.519, -3.846], [0.0, 4.08, -3.846], [-5.77, 8.159, -3.846], [-5.77, 2.72, -3.846], [-9.616, 8.159, -3.846], [-1.923, 2.72, -3.846], [-5.77, 6.8, -1.923], [-1.923, 6.8, -1.923], [-9.616, 6.8, -1.923], [-1.923, 1.36, -1.923], [-7.693, 5.44, -1.923], [-3.846, 5.44, -1.923], [-11.539, 5.44, -1.923], [0.0, 5.44, -1.923], [-7.693, 4.08, 0.0], [-3.846, 4.08, 0.0], [-7.693, 9.519, 0.0], [0.0, 4.08, 0.0], [-5.77, 8.159, 0.0], [-5.77, 2.72, 0.0], [-9.616, 8.159, 0.0], [-1.923, 2.72, 0.0], [-5.77, 6.8, 1.923], [-1.923, 6.8, 1.923], [-9.616, 6.8, 1.923], [-1.923, 1.36, 1.923], [-7.693, 5.44, 1.923], [-3.846, 5.44, 1.923], [-11.539, 5.44, 1.923], [0.0, 5.44, 1.923], [-7.693, 4.08, 3.846], [-3.846, 4.08, 3.846], [-7.693, 9.519, 3.846], [0.0, 4.08, 3.846], [-5.77, 8.159, 3.846], [-5.77, 2.72, 3.846], [-9.616, 8.159, 3.846], [-1.923, 2.72, 3.846], [-5.774, 6.798, 5.775], [-1.929, 6.796, 5.776], [-9.613, 6.804, 5.777], [-1.931, 1.354, 5.77], [-7.696, 5.436, 5.772], [-3.854, 5.436, 5.773], [-11.538, 5.446, 5.763], [-0.008, 5.432, 5.777], [-7.688, 9.523, 7.679], [-7.699, 4.068, 7.689], [-3.86, 4.069, 7.692], [-0.014, 4.064, 7.7], [1.927, 2.727, 7.704], [-1.941, 2.706, 7.699], [-5.777, 8.151, 7.708], [-5.78, 2.705, 7.711], [-0.001, 0.038, 9.578], [-7.694, 5.422, 9.616], [-3.861, 5.428, 9.62], [-0.022, 5.416, 9.63], [-1.959, 1.348, 9.63], [-9.601, 6.821, 9.647], [-5.778, 6.796, 9.651], [-1.936, 6.794, 9.657], [-7.681, 9.663, 11.549], [-0.082, 4.083, 11.573], [-7.689, 4.108, 11.576], [-3.872, 4.115, 11.572], [-9.601, 8.154, 11.625], [-1.946, 2.599, 11.625], [-5.8, 8.085, 11.642], [-1.939, 8.025, 11.689], [-9.593, 5.663, 13.083], [-1.897, 5.585, 13.255], [-5.926, 5.428, 13.332], [2.544, 6.062, 13.456], [-7.76, 8.097, 13.696], [-3.768, 2.79, 13.823], [-4.117, 8.025, 13.85], [0.581, 3.499, 14.042], [-3.926, 5.603, 15.763], [-8.275, 4.997, 15.787], [0.716, 1.209, 15.844], [0.251, 6.111, 15.837], [-1.693, 3.509, 15.904], [-5.882, 2.987, 15.911], [2.729, 4.182, 16.002], [-6.324, 7.523, 16.061], [-4.186, 7.98, 18.049], [-6.616, 9.952, 18.07], [-1.405, 1.118, 18.031], [-3.78, 3.173, 18.047], [-6.146, 5.236, 18.067], [-8.63, 7.228, 18.023], [0.505, 3.785, 17.984], [-1.858, 5.905, 18.04], [-4.023, 5.55, 20.231], [-6.433, 7.572, 20.226], [2.714, 4.174, 20.177], [0.321, 6.222, 20.198], [-5.942, 2.825, 20.246], [-8.334, 4.877, 20.229], [0.785, 1.479, 20.214], [-1.614, 3.518, 20.219], [-4.312, 7.903, 22.403], [-6.678, 9.966, 22.381], [-1.342, 1.173, 22.371], [-3.818, 3.158, 22.41], [-6.233, 5.137, 22.452], [-8.606, 7.256, 22.405], [0.635, 3.918, 22.386], [-1.813, 5.889, 22.363]]}, "structure_relaxed_in_r2scan": {"lattice_angstrom": [[3.846, 5.44, 0.0], [-11.539, 5.44, 0.0], [-2.9, 1.143, 40.354]], "species": ["In", "In", "In", "In", "In", "In", "In", "In", "Mg", "Mg", "Mg", "Mg", "Mg", "Mg", "Mg", "Mg", "Si", "Si", "Si", "Si", "Si", "Si", "Si", "Si", "Si", "Si", "Si", "Si", "Si", "Si", "Si", "Si", "Si", "Si", "Si", "Si", "Si", "Si", "Si", "Si", "Si", "Si", "Si", "Si", "Si", "Si", "Si", "Si", "Si", "Si", "Si", "Si", "Si", "Si", "Si", "Si", "Si", "Si", "Si", "Si", "Si", "Si", "Si", "Si", "Si", "Si", "Si", "Si", "Si", "Si", "Si", "Si", "Si", "Si", "Si", "Si", "Si", "Si", "Si", "Si", "Si", "Si", "Si", "Si", "Si", "Si", "Si", "Si", "Si", "Si", "Si", "Si", "Si", "Si", "Si", "Si", "Si", "Si", "Si", "Si", "Si", "Si", "Si", "Si", "Si", "Si", "Si", "Si", "Si", "Si", "Si", "Si", "Si", "Si", "Si", "Si", "Si", "Si", "Si", "Si", "Mg", "Mg", "Mg", "Mg", "Mg", "Mg", "Mg", "Mg", "In", "In", "In", "In", "In", "In", "In", "In", "Mg", "Mg", "Mg", "Mg", "Mg", "Mg", "Mg", "Mg", "In", "In", "In", "In", "In", "In", "In", "In", "Mg", "Mg", "Mg", "Mg", "Mg", "Mg", "Mg", "Mg"], "cartesian_positions_angstrom": [[1.418, 2.326, -16.072], [-1.1, 4.334, -15.98], [-5.84, 8.627, -15.914], [-5.512, 3.706, -15.925], [-3.577, 6.277, -15.877], [0.756, 6.826, -15.837], [-7.749, 5.761, -15.785], [3.316, 5.186, -15.777], [-3.261, 3.675, -14.068], [-7.935, 8.129, -13.898], [-3.694, 8.337, -13.863], [-0.131, 2.65, -13.737], [-1.233, 6.137, -13.474], [-9.732, 5.475, -13.348], [-5.708, 5.644, -13.273], [1.953, 5.665, -13.084], [-5.74, 8.015, -11.672], [-9.618, 8.092, -11.646], [-1.882, 2.721, -11.617], [-1.911, 8.05, -11.611], [-7.639, 9.52, -11.564], [-3.891, 4.083, -11.565], [-7.684, 4.096, -11.559], [0.048, 4.219, -11.559], [-5.754, 6.787, -9.636], [-9.601, 6.799, -9.643], [-1.876, 1.386, -9.633], [-1.926, 6.787, -9.623], [-3.834, 5.415, -9.62], [-7.68, 5.43, -9.61], [-7.666, 10.862, -9.608], [0.035, 5.478, -9.574], [-5.761, 8.144, -7.706], [-9.603, 8.152, -7.706], [-5.766, 2.706, -7.7], [-1.899, 2.73, -7.698], [-3.841, 4.066, -7.699], [-7.688, 4.07, -7.69], [0.026, 4.087, -7.681], [-7.679, 9.51, -7.687], [-5.762, 6.796, -5.774], [-1.92, 6.797, -5.771], [-9.608, 6.799, -5.775], [-1.909, 1.366, -5.774], [-7.689, 5.435, -5.771], [-3.842, 5.43, -5.774], [-11.532, 5.436, -5.769], [0.011, 5.445, -5.763], [-7.693, 4.08, -3.846], [-3.846, 4.08, -3.846], [-7.693, 9.519, -3.846], [0.0, 4.08, -3.846], [-5.77, 8.159, -3.846], [-5.77, 2.72, -3.846], [-9.616, 8.159, -3.846], [-1.923, 2.72, -3.846], [-5.77, 6.8, -1.923], [-1.923, 6.8, -1.923], [-9.616, 6.8, -1.923], [-1.923, 1.36, -1.923], [-7.693, 5.44, -1.923], [-3.846, 5.44, -1.923], [-11.539, 5.44, -1.923], [0.0, 5.44, -1.923], [-7.693, 4.08, 0.0], [-3.846, 4.08, 0.0], [-7.693, 9.519, 0.0], [0.0, 4.08, 0.0], [-5.77, 8.159, 0.0], [-5.77, 2.72, 0.0], [-9.616, 8.159, 0.0], [-1.923, 2.72, 0.0], [-5.77, 6.8, 1.923], [-1.923, 6.8, 1.923], [-9.616, 6.8, 1.923], [-1.923, 1.36, 1.923], [-7.693, 5.44, 1.923], [-3.846, 5.44, 1.923], [-11.539, 5.44, 1.923], [0.0, 5.44, 1.923], [-7.693, 4.08, 3.846], [-3.846, 4.08, 3.846], [-7.693, 9.519, 3.846], [0.0, 4.08, 3.846], [-5.77, 8.159, 3.846], [-5.77, 2.72, 3.846], [-9.616, 8.159, 3.846], [-1.923, 2.72, 3.846], [-5.766, 6.799, 5.775], [-1.922, 6.795, 5.775], [-9.609, 6.804, 5.774], [-1.927, 1.356, 5.771], [-7.691, 5.435, 5.771], [-3.848, 5.433, 5.773], [-11.535, 5.443, 5.765], [-0.002, 5.427, 5.777], [-7.677, 9.521, 7.682], [-7.687, 4.068, 7.691], [-3.852, 4.068, 7.695], [-0.007, 4.062, 7.704], [1.936, 2.726, 7.699], [-1.932, 2.701, 7.703], [-5.764, 8.148, 7.707], [-5.77, 2.7, 7.71], [0.019, 0.032, 9.575], [-7.676, 5.418, 9.616], [-3.845, 5.419, 9.623], [-0.004, 5.404, 9.634], [-1.943, 1.339, 9.626], [-9.583, 6.818, 9.632], [-5.764, 6.794, 9.643], [-1.922, 6.782, 9.644], [-7.668, 9.648, 11.556], [-0.063, 4.067, 11.582], [-7.658, 4.08, 11.58], [-3.849, 4.081, 11.576], [-9.591, 8.144, 11.618], [-1.928, 2.588, 11.623], [-5.787, 8.093, 11.639], [-1.914, 8.007, 11.684], [-9.63, 5.667, 13.108], [-1.868, 5.616, 13.299], [-5.942, 5.429, 13.389], [2.546, 6.089, 13.503], [-7.806, 8.094, 13.717], [-3.731, 2.843, 13.869], [-4.154, 8.04, 13.898], [0.557, 3.556, 14.081], [-3.929, 5.625, 15.794], [-8.303, 4.988, 15.823], [0.721, 1.254, 15.851], [0.244, 6.177, 15.878], [-1.689, 3.548, 15.956], [-5.882, 3.004, 15.936], [2.713, 4.192, 16.013], [-6.352, 7.516, 16.065], [-4.217, 7.983, 18.06], [-6.641, 9.97, 18.073], [-1.42, 1.132, 18.027], [-3.785, 3.192, 18.074], [-6.162, 5.256, 18.084], [-8.652, 7.225, 18.024], [0.498, 3.816, 18.002], [-1.868, 5.935, 18.054], [-4.032, 5.581, 20.22], [-6.456, 7.601, 20.197], [2.698, 4.204, 20.153], [0.303, 6.253, 20.176], [-5.98, 2.839, 20.211], [-8.358, 4.902, 20.205], [0.769, 1.5, 20.186], [-1.632, 3.535, 20.196], [-4.316, 7.897, 22.361], [-6.66, 9.978, 22.308], [-1.349, 1.162, 22.306], [-3.834, 3.132, 22.352], [-6.223, 5.148, 22.382], [-8.604, 7.263, 22.344], [0.634, 3.91, 22.313], [-1.817, 5.877, 22.307]]}}, {"contact_face": "(101)", "contact_strains_percent": [0.0, -4.3], "area_angstrom2": 83.7, "formula": "In28Mg30Si112", "electron_barrier_eV": 0.52, "hole_barrier_eV": 0.59, "interface_energy_J_per_m2": 0.73, "k_mesh": [6, 2, 1], "largest_force_eV_per_angstrom": 0.032, "relaxation_settled": true, "thickest_mixed_layer_angstrom": 0.0, "contact_atoms": 58, "contact_atoms_over_3.6_angstrom_from_the_semiconductors": 40, "structure_from_the_learned_potential": {"lattice_angstrom": [[0.0, 5.44, 0.0], [-15.386, 0.0, 0.0], [4.855, 2.532, 42.576]], "species": ["Mg", "Mg", "In", "In", "In", "In", "Mg", "Mg", "Mg", "In", "Mg", "Mg", "Mg", "Mg", "In", "In", "Mg", "In", "In", "Mg", "Si", "Si", "Si", "Si", "Si", "Si", "Si", "Si", "Si", "Si", "Si", "Si", "Si", "Si", "Si", "Si", "Si", "Si", "Si", "Si", "Si", "Si", "Si", "Si", "Si", "Si", "Si", "Si", "Si", "Si", "Si", "Si", "Si", "Si", "Si", "Si", "Si", "Si", "Si", "Si", "Si", "Si", "Si", "Si", "Si", "Si", "Si", "Si", "Si", "Si", "Si", "Si", "Si", "Si", "Si", "Si", "Si", "Si", "Si", "Si", "Si", "Si", "Si", "Si", "Si", "Si", "Si", "Si", "Si", "Si", "Si", "Si", "Si", "Si", "Si", "Si", "Si", "Si", "Si", "Si", "Si", "Si", "Si", "Si", "Si", "Si", "Si", "Si", "Si", "Si", "Si", "Si", "Si", "Si", "Si", "Si", "Si", "Si", "Si", "Si", "Si", "Si", "Si", "Si", "Si", "Si", "Si", "Si", "Si", "Si", "Si", "Si", "Mg", "In", "In", "In", "In", "Mg", "Mg", "Mg", "Mg", "Mg", "Mg", "Mg", "Mg", "In", "In", "In", "In", "In", "In", "In", "In", "In", "In", "Mg", "Mg", "Mg", "Mg", "Mg", "In", "In", "In", "In", "In", "Mg", "Mg", "Mg", "Mg", "Mg"], "cartesian_positions_angstrom": [[-3.106, 0.816, -16.586], [-12.308, 0.812, -16.559], [-4.641, 3.5, -16.541], [-1.555, 3.496, -16.546], [-13.864, 3.492, -16.529], [-10.774, 3.499, -16.511], [-0.016, 0.832, -16.556], [-6.199, 0.755, -16.472], [-9.205, 0.749, -16.449], [-7.707, 3.42, -16.316], [-0.024, 4.476, -14.072], [-3.073, 4.393, -14.065], [-12.356, 4.387, -14.042], [-6.113, 4.339, -13.886], [-4.741, 1.548, -13.929], [-10.672, 1.538, -13.914], [-9.312, 4.333, -13.86], [-1.635, 1.58, -13.884], [-13.792, 1.574, -13.876], [-7.705, 1.521, -13.441], [-7.684, 4.144, -11.623], [-11.467, 4.111, -11.575], [-3.892, 4.117, -11.575], [-5.765, 2.672, -11.552], [-9.598, 2.662, -11.545], [-13.456, 2.78, -11.518], [-1.906, 2.784, -11.52], [-15.37, 4.137, -11.49], [-11.525, 5.445, -9.639], [-3.845, 0.01, -9.639], [-7.684, 5.421, -9.623], [-1.93, 1.374, -9.635], [-13.438, 1.372, -9.632], [-5.776, 1.342, -9.612], [0.008, 0.051, -9.608], [-9.594, 1.338, -9.604], [-3.845, 4.088, -7.706], [-11.526, 4.086, -7.705], [-15.379, 4.092, -7.702], [-1.923, 2.73, -7.704], [-13.451, 2.73, -7.702], [-5.764, 2.72, -7.696], [-9.607, 2.72, -7.692], [-7.685, 4.072, -7.691], [-13.459, 1.365, -5.776], [-9.614, 1.359, -5.77], [-5.764, 1.36, -5.771], [-1.918, 1.365, -5.776], [-11.538, 0.001, -5.774], [-7.689, 0.003, -5.772], [-3.842, 0.001, -5.774], [0.003, 0.001, -5.771], [-11.539, 4.08, -3.846], [-7.693, 4.08, -3.846], [-3.846, 4.08, -3.846], [0.0, 4.08, -3.846], [-9.616, 2.72, -3.846], [-5.77, 2.72, -3.846], [-1.923, 2.72, -3.846], [-13.462, 2.72, -3.846], [-9.616, 1.36, -1.923], [-5.77, 1.36, -1.923], [-1.923, 1.36, -1.923], [-13.462, 1.36, -1.923], [-7.693, 0.0, -1.923], [-3.846, 0.0, -1.923], [0.0, 0.0, -1.923], [-11.539, 0.0, -1.923], [-7.693, 4.08, 0.0], [-3.846, 4.08, 0.0], [0.0, 4.08, 0.0], [-11.539, 4.08, 0.0], [-5.77, 2.72, 0.0], [-1.923, 2.72, 0.0], [-13.462, 2.72, 0.0], [-9.616, 2.72, 0.0], [-5.77, 1.36, 1.923], [-1.923, 1.36, 1.923], [-13.462, 1.36, 1.923], [-9.616, 1.36, 1.923], [-3.846, 0.0, 1.923], [0.0, 0.0, 1.923], [-11.539, 0.0, 1.923], [-7.693, 0.0, 1.923], [-3.846, 4.08, 3.846], [0.0, 4.08, 3.846], [-11.539, 4.08, 3.846], [-7.693, 4.08, 3.846], [-1.923, 2.72, 3.846], [-13.462, 2.72, 3.846], [-9.616, 2.72, 3.846], [-5.77, 2.72, 3.846], [-1.931, 1.358, 5.769], [-13.465, 1.356, 5.764], [-9.615, 1.359, 5.769], [-5.772, 1.36, 5.781], [-0.008, 0.0, 5.772], [-11.539, -0.001, 5.772], [-7.692, -0.004, 5.775], [-3.854, -0.005, 5.778], [-13.471, 2.726, 7.675], [-11.543, 4.074, 7.693], [-7.69, 4.071, 7.699], [-9.615, 2.713, 7.694], [-1.938, 2.714, 7.694], [-0.012, 4.078, 7.696], [-3.859, 4.072, 7.706], [-5.775, 2.7, 7.726], [-13.472, 1.379, 9.6], [-15.396, 0.02, 9.61], [-11.552, 0.014, 9.61], [-9.618, 1.337, 9.611], [-1.943, 1.345, 9.614], [-7.691, 5.402, 9.645], [-3.867, 5.406, 9.653], [-5.777, 1.334, 9.665], [-13.483, 2.808, 11.479], [-1.922, 2.744, 11.506], [-9.649, 2.717, 11.51], [-11.541, 4.123, 11.55], [-7.691, 3.998, 11.554], [-0.027, 4.142, 11.559], [-3.874, 4.027, 11.583], [-5.778, 2.592, 11.672], [-13.468, 1.534, 13.419], [-9.572, 1.393, 13.439], [-1.974, 1.447, 13.445], [-11.609, 0.042, 13.497], [-7.817, 5.267, 13.506], [-15.369, 0.053, 13.531], [-3.749, 5.305, 13.552], [-5.797, 1.083, 13.576], [-15.249, 3.135, 15.158], [-8.681, 3.374, 15.315], [-3.026, 3.35, 15.395], [-12.073, 3.284, 15.382], [-5.832, 2.449, 15.795], [-13.631, 0.325, 15.792], [-1.496, 0.373, 15.852], [-10.325, 0.582, 15.879], [-10.466, 3.557, 18.002], [-1.333, 3.598, 18.056], [-13.62, 3.627, 18.067], [-7.434, 3.543, 18.113], [-4.375, 3.552, 18.189], [-15.172, 1.001, 18.202], [-5.914, 0.753, 18.256], [-12.051, 0.92, 18.286], [-2.919, 0.867, 18.349], [-8.904, 0.851, 18.351], [-5.911, 4.404, 20.852], [-9.002, 4.398, 20.8], [-12.071, 4.408, 20.742], [-15.155, 4.423, 20.774], [-2.826, 4.397, 20.843], [-7.437, 1.712, 20.85], [-10.531, 1.716, 20.835], [-13.619, 1.718, 20.806], [-1.3, 1.708, 20.84], [-4.385, 1.693, 20.88], [-5.906, 2.512, 23.469], [-8.994, 2.514, 23.439], [-12.082, 2.521, 23.417], [-15.164, 2.529, 23.42], [-2.841, 2.497, 23.486], [-7.458, 5.24, 23.435], [-10.543, 5.235, 23.411], [-13.62, 5.252, 23.394], [-1.313, 5.237, 23.478], [-4.365, 5.226, 23.507]]}, "structure_relaxed_in_r2scan": {"lattice_angstrom": [[0.0, 5.44, 0.0], [-15.386, 0.0, 0.0], [4.829, 2.588, 42.629]], "species": ["Mg", "Mg", "In", "In", "In", "In", "Mg", "Mg", "Mg", "In", "Mg", "Mg", "Mg", "Mg", "In", "In", "Mg", "In", "In", "Mg", "Si", "Si", "Si", "Si", "Si", "Si", "Si", "Si", "Si", "Si", "Si", "Si", "Si", "Si", "Si", "Si", "Si", "Si", "Si", "Si", "Si", "Si", "Si", "Si", "Si", "Si", "Si", "Si", "Si", "Si", "Si", "Si", "Si", "Si", "Si", "Si", "Si", "Si", "Si", "Si", "Si", "Si", "Si", "Si", "Si", "Si", "Si", "Si", "Si", "Si", "Si", "Si", "Si", "Si", "Si", "Si", "Si", "Si", "Si", "Si", "Si", "Si", "Si", "Si", "Si", "Si", "Si", "Si", "Si", "Si", "Si", "Si", "Si", "Si", "Si", "Si", "Si", "Si", "Si", "Si", "Si", "Si", "Si", "Si", "Si", "Si", "Si", "Si", "Si", "Si", "Si", "Si", "Si", "Si", "Si", "Si", "Si", "Si", "Si", "Si", "Si", "Si", "Si", "Si", "Si", "Si", "Si", "Si", "Si", "Si", "Si", "Si", "Mg", "In", "In", "In", "In", "Mg", "Mg", "Mg", "Mg", "Mg", "Mg", "Mg", "Mg", "In", "In", "In", "In", "In", "In", "In", "In", "In", "In", "Mg", "Mg", "Mg", "Mg", "Mg", "In", "In", "In", "In", "In", "Mg", "Mg", "Mg", "Mg", "Mg"], "cartesian_positions_angstrom": [[-3.084, 0.788, -16.572], [-12.292, 0.784, -16.548], [-4.615, 3.467, -16.557], [-1.525, 3.457, -16.546], [-13.843, 3.457, -16.538], [-10.748, 3.462, -16.545], [0.002, 0.813, -16.527], [-6.177, 0.724, -16.46], [-9.184, 0.721, -16.44], [-7.678, 3.395, -16.302], [-0.005, 4.425, -14.08], [-3.054, 4.346, -14.068], [-12.34, 4.346, -14.057], [-6.082, 4.312, -13.884], [-4.725, 1.518, -13.92], [-10.659, 1.513, -13.912], [-9.29, 4.311, -13.888], [-1.614, 1.552, -13.862], [-13.779, 1.549, -13.856], [-7.686, 1.477, -13.441], [-7.696, 4.139, -11.622], [-11.5, 4.123, -11.56], [-3.901, 4.116, -11.568], [-5.771, 2.681, -11.542], [-9.632, 2.686, -11.543], [-13.491, 2.795, -11.513], [-1.916, 2.789, -11.516], [-15.396, 4.164, -11.48], [-11.544, 5.462, -9.634], [-3.852, 0.017, -9.64], [-7.699, 5.415, -9.622], [-1.945, 1.39, -9.623], [-13.452, 1.391, -9.622], [-5.79, 1.342, -9.607], [-0.006, 0.073, -9.597], [-9.606, 1.345, -9.606], [-3.855, 4.094, -7.709], [-11.536, 4.095, -7.706], [-15.389, 4.104, -7.703], [-1.931, 2.743, -7.702], [-13.46, 2.743, -7.701], [-5.772, 2.721, -7.696], [-9.619, 2.722, -7.694], [-7.696, 4.071, -7.69], [-13.462, 1.37, -5.776], [-9.617, 1.361, -5.769], [-5.77, 1.362, -5.77], [-1.926, 1.37, -5.777], [-11.539, 0.005, -5.774], [-7.693, 0.003, -5.772], [-3.848, 0.003, -5.776], [-0.001, 0.008, -5.77], [-11.539, 4.08, -3.846], [-7.693, 4.08, -3.846], [-3.846, 4.08, -3.846], [0.0, 4.08, -3.846], [-9.616, 2.72, -3.846], [-5.77, 2.72, -3.846], [-1.923, 2.72, -3.846], [-13.462, 2.72, -3.846], [-9.616, 1.36, -1.923], [-5.77, 1.36, -1.923], [-1.923, 1.36, -1.923], [-13.462, 1.36, -1.923], [-7.693, 0.0, -1.923], [-3.846, 0.0, -1.923], [0.0, 0.0, -1.923], [-11.539, 0.0, -1.923], [-7.693, 4.08, 0.0], [-3.846, 4.08, 0.0], [0.0, 4.08, 0.0], [-11.539, 4.08, 0.0], [-5.77, 2.72, 0.0], [-1.923, 2.72, 0.0], [-13.462, 2.72, 0.0], [-9.616, 2.72, 0.0], [-5.77, 1.36, 1.923], [-1.923, 1.36, 1.923], [-13.462, 1.36, 1.923], [-9.616, 1.36, 1.923], [-3.846, 0.0, 1.923], [0.0, 0.0, 1.923], [-11.539, 0.0, 1.923], [-7.693, 0.0, 1.923], [-3.846, 4.08, 3.846], [0.0, 4.08, 3.846], [-11.539, 4.08, 3.846], [-7.693, 4.08, 3.846], [-1.923, 2.72, 3.846], [-13.462, 2.72, 3.846], [-9.616, 2.72, 3.846], [-5.77, 2.72, 3.846], [-1.931, 1.358, 5.77], [-13.467, 1.356, 5.766], [-9.615, 1.357, 5.769], [-5.772, 1.36, 5.782], [-0.008, -0.001, 5.771], [-11.539, -0.0, 5.771], [-7.691, -0.006, 5.775], [-3.853, -0.006, 5.778], [-13.468, 2.728, 7.676], [-11.541, 4.076, 7.696], [-7.691, 4.072, 7.703], [-9.612, 2.713, 7.694], [-1.937, 2.715, 7.695], [-0.01, 4.079, 7.697], [-3.857, 4.074, 7.708], [-5.773, 2.703, 7.726], [-13.47, 1.387, 9.602], [-15.394, 0.025, 9.607], [-11.548, 0.016, 9.609], [-9.612, 1.334, 9.606], [-1.944, 1.345, 9.613], [-7.682, 5.399, 9.648], [-3.868, 5.402, 9.656], [-5.773, 1.334, 9.663], [-13.478, 2.82, 11.477], [-1.918, 2.743, 11.502], [-9.641, 2.712, 11.503], [-11.529, 4.125, 11.547], [-7.682, 3.988, 11.552], [-0.026, 4.149, 11.551], [-3.874, 4.018, 11.584], [-5.774, 2.58, 11.668], [-13.459, 1.526, 13.408], [-9.554, 1.371, 13.423], [-1.981, 1.428, 13.433], [-11.598, 0.051, 13.489], [-7.805, 5.24, 13.519], [-15.365, 0.064, 13.522], [-3.753, 5.284, 13.563], [-5.794, 1.08, 13.585], [-15.237, 3.173, 15.176], [-8.743, 3.33, 15.303], [-2.978, 3.302, 15.378], [-12.083, 3.323, 15.368], [-5.83, 2.513, 15.765], [-13.624, 0.355, 15.795], [-1.511, 0.361, 15.855], [-10.296, 0.578, 15.88], [-10.463, 3.562, 17.985], [-1.333, 3.597, 18.036], [-13.624, 3.629, 18.049], [-7.428, 3.569, 18.066], [-4.374, 3.582, 18.139], [-15.17, 0.997, 18.173], [-5.923, 0.786, 18.24], [-12.04, 0.916, 18.277], [-2.928, 0.881, 18.355], [-8.903, 0.884, 18.385], [-5.914, 4.436, 20.816], [-9.011, 4.423, 20.777], [-12.082, 4.433, 20.731], [-15.157, 4.464, 20.761], [-2.828, 4.434, 20.844], [-7.436, 1.75, 20.856], [-10.544, 1.742, 20.839], [-13.625, 1.741, 20.778], [-1.299, 1.742, 20.817], [-4.386, 1.734, 20.871], [-5.902, 2.486, 23.486], [-8.996, 2.487, 23.475], [-12.097, 2.485, 23.455], [-15.163, 2.512, 23.413], [-2.829, 2.502, 23.505], [-7.457, 5.206, 23.452], [-10.551, 5.197, 23.437], [-13.629, 5.226, 23.415], [-1.305, 5.237, 23.508], [-4.363, 5.216, 23.532]]}}, {"contact_face": "(100)", "contact_strains_percent": [1.2, -2.3], "area_angstrom2": 41.8, "formula": "In11Mg12Si52", "electron_barrier_eV": 0.64, "hole_barrier_eV": 0.48, "interface_energy_J_per_m2": 0.9, "k_mesh": [6, 4, 1], "largest_force_eV_per_angstrom": 0.062, "relaxation_settled": true, "thickest_mixed_layer_angstrom": 0.0, "contact_atoms": 23, "contact_atoms_over_3.6_angstrom_from_the_semiconductors": 15, "structure_from_the_learned_potential": {"lattice_angstrom": [[0.0, 5.44, 0.0], [-7.693, 0.0, 0.0], [-3.951, 2.595, 37.853]], "species": ["In", "In", "In", "In", "In", "Mg", "Mg", "Mg", "Si", "Si", "Si", "Si", "Si", "Si", "Si", "Si", "Si", "Si", "Si", "Si", "Si", "Si", "Si", "Si", "Si", "Si", "Si", "Si", "Si", "Si", "Si", "Si", "Si", "Si", "Si", "Si", "Si", "Si", "Si", "Si", "Si", "Si", "Si", "Si", "Si", "Si", "Si", "Si", "Si", "Si", "Si", "Si", "Si", "Si", "Si", "Si", "Si", "Si", "Si", "Si", "Mg", "Mg", "Mg", "In", "In", "In", "Mg", "Mg", "Mg", "In", "In", "In", "Mg", "Mg", "Mg"], "cartesian_positions_angstrom": [[-1.624, 1.195, -19.594], [-4.606, -0.629, -19.885], [-0.061, -0.036, -15.124], [-2.431, 3.677, -15.444], [-4.91, 2.082, -15.068], [-0.035, 2.608, -13.713], [-5.834, 0.173, -12.908], [-2.666, 0.607, -13.402], [-5.767, 2.656, -11.6], [-3.842, 4.131, -11.655], [-1.932, 2.687, -11.676], [-7.674, 4.108, -11.504], [-5.744, 1.356, -9.624], [-3.835, 5.406, -9.649], [-1.934, 1.384, -9.668], [-7.696, 0.028, -9.599], [-5.764, 2.724, -7.699], [-1.921, 2.715, -7.714], [-3.833, 4.082, -7.698], [-7.695, 4.079, -7.692], [-5.767, 1.36, -5.77], [-1.918, 1.362, -5.782], [-3.84, 0.003, -5.773], [0.001, 0.002, -5.77], [-3.846, 4.08, -3.846], [0.0, 4.08, -3.846], [-1.923, 2.72, -3.846], [-5.77, 2.72, -3.846], [-1.923, 1.36, -1.923], [-5.77, 1.36, -1.923], [0.0, 0.0, -1.923], [-3.846, 0.0, -1.923], [0.0, 4.08, 0.0], [-3.846, 4.08, 0.0], [-5.77, 2.72, 0.0], [-1.923, 2.72, 0.0], [-5.77, 1.36, 1.923], [-1.923, 1.36, 1.923], [-3.846, 0.0, 1.923], [0.0, 0.0, 1.923], [-3.846, 4.08, 3.846], [0.0, 4.08, 3.846], [-1.923, 2.72, 3.846], [-5.77, 2.72, 3.846], [-1.926, 1.36, 5.779], [-5.772, 1.352, 5.765], [-0.007, -0.002, 5.768], [-3.847, -0.004, 5.771], [-3.852, 4.069, 7.693], [-7.698, 4.071, 7.688], [-1.927, 2.708, 7.716], [-5.778, 2.709, 7.682], [-3.859, -0.008, 9.617], [-1.923, 1.327, 9.64], [-7.699, 5.404, 9.629], [-5.781, 1.362, 9.618], [-3.856, 4.146, 11.589], [-1.964, 2.63, 11.617], [-7.734, 4.079, 11.589], [-5.781, 2.7, 11.568], [-2.048, -0.456, 13.437], [-6.792, 0.68, 13.082], [-4.002, 2.064, 13.561], [-3.042, 6.044, 16.106], [-1.047, 2.294, 14.477], [-5.33, 4.436, 14.974], [-0.315, 4.686, 16.333], [-5.994, 1.727, 16.074], [-3.114, 3.317, 16.585], [-3.523, 7.743, 19.621], [-1.434, 4.587, 19.331], [-6.253, 6.359, 19.243], [-3.778, 5.167, 21.08], [-1.31, 7.363, 21.512], [-6.486, 3.615, 21.104]]}, "structure_relaxed_in_r2scan": {"lattice_angstrom": [[0.0, 5.44, 0.0], [-7.693, 0.0, 0.0], [-4.018, 2.691, 38.074]], "species": ["In", "In", "In", "In", "In", "Mg", "Mg", "Mg", "Si", "Si", "Si", "Si", "Si", "Si", "Si", "Si", "Si", "Si", "Si", "Si", "Si", "Si", "Si", "Si", "Si", "Si", "Si", "Si", "Si", "Si", "Si", "Si", "Si", "Si", "Si", "Si", "Si", "Si", "Si", "Si", "Si", "Si", "Si", "Si", "Si", "Si", "Si", "Si", "Si", "Si", "Si", "Si", "Si", "Si", "Si", "Si", "Si", "Si", "Si", "Si", "Mg", "Mg", "Mg", "In", "In", "In", "Mg", "Mg", "Mg", "In", "In", "In", "Mg", "Mg", "Mg"], "cartesian_positions_angstrom": [[-1.921, 1.313, -19.976], [-4.458, -0.919, -20.164], [-0.048, -0.046, -15.148], [-2.524, 3.589, -15.198], [-4.964, 1.853, -15.207], [0.002, 2.618, -13.705], [-5.827, 0.193, -12.822], [-2.647, 0.672, -13.371], [-5.774, 2.695, -11.594], [-3.832, 4.134, -11.644], [-1.925, 2.711, -11.645], [-7.681, 4.124, -11.488], [-5.734, 1.371, -9.622], [-3.831, 5.412, -9.643], [-1.938, 1.399, -9.652], [-7.694, 0.053, -9.588], [-5.757, 2.736, -7.698], [-1.922, 2.725, -7.704], [-3.834, 4.094, -7.694], [-7.692, 4.092, -7.691], [-5.768, 1.368, -5.775], [-1.918, 1.365, -5.775], [-3.844, 0.007, -5.77], [0.003, 0.004, -5.765], [-3.846, 4.08, -3.846], [0.0, 4.08, -3.846], [-1.923, 2.72, -3.846], [-5.77, 2.72, -3.846], [-1.923, 1.36, -1.923], [-5.77, 1.36, -1.923], [0.0, 0.0, -1.923], [-3.846, 0.0, -1.923], [0.0, 4.08, 0.0], [-3.846, 4.08, 0.0], [-5.77, 2.72, 0.0], [-1.923, 2.72, 0.0], [-5.77, 1.36, 1.923], [-1.923, 1.36, 1.923], [-3.846, 0.0, 1.923], [0.0, 0.0, 1.923], [-3.846, 4.08, 3.846], [0.0, 4.08, 3.846], [-1.923, 2.72, 3.846], [-5.77, 2.72, 3.846], [-1.916, 1.362, 5.776], [-5.76, 1.351, 5.761], [0.004, 0.0, 5.764], [-3.834, -0.004, 5.771], [-3.834, 4.073, 7.695], [-7.675, 4.076, 7.678], [-1.907, 2.715, 7.712], [-5.756, 2.714, 7.675], [-3.835, 0.0, 9.611], [-1.891, 1.328, 9.632], [-7.657, 5.412, 9.609], [-5.749, 1.377, 9.605], [-3.822, 4.144, 11.583], [-1.918, 2.657, 11.595], [-7.692, 4.08, 11.564], [-5.748, 2.711, 11.556], [-2.018, -0.508, 13.411], [-6.798, 0.692, 13.027], [-4.004, 1.99, 13.526], [-3.089, 6.1, 16.181], [-1.116, 2.2, 14.436], [-5.196, 4.443, 14.85], [-0.353, 4.67, 16.057], [-6.042, 1.745, 16.028], [-3.166, 3.354, 16.828], [-3.816, 7.962, 19.772], [-1.352, 4.472, 19.521], [-6.373, 6.331, 19.789], [-3.825, 5.304, 21.177], [-1.374, 7.227, 21.435], [-6.489, 3.602, 21.274]]}}], "notes_on_the_results": {"notes": ["the search could add or remove atoms at the chemical potentials given, as if from a reservoir, and the interface energy includes what that gained; had the two crystals been their only source, with pure elements left over, the same cells would give 0.79 J/m², or less if those elements reacted in turn"]}, "run_times": ["structure search with the learned potential PET-MAD, 4 runs (75 to 170 atoms): 396 to 883 s each on 16 vCPUs (AMD EPYC, Intel Xeon).", "r²SCAN relaxation in our DFT code, 4 runs (75 to 170 atoms): 86 to 273 s each on 16 vCPUs (AMD EPYC, Intel Xeon).", "r²SCAN single point in our DFT code (120 atoms): 273 s on 16 vCPUs (AMD EPYC).", "r²SCAN single point in our DFT code, 3 runs (75 to 170 atoms): 41 to 287 s each on 16 vCPUs (AMD EPYC, Intel Xeon)."]}